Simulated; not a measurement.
{"title": "Further dissociation, on bare Rh(111): first SiMe₃(NMe₂) dissociates at its bond to NMe₂; and in this step the fragment gives Me to the face", "sort": "further dissociation", "process": "Steps of this sort occur in an inhibitor's adsorption for area-selective deposition. These molecules and this surface are one of many combinations that were calculated for comparison, and need not be a working process.", "equation": "SiMe₃* → SiMe₂* + Me*", "notation": "A star marks what is bound to the surface. Me is methyl and NMe₂ is dimethylamido.", "surface": "bare Rh(111), carrying the product of SiMe₃(NMe₂) → SiMe₃* + NMe₂*. Its Si atom is bonded to one Rh of the face's own", "molecules": ["SiMe₃(NMe₂), (dimethylamino)trimethylsilane (DMATMS)"], "series": [{"series": "on several surfaces: first SiMe₃(NMe₂) dissociates at its bond to NMe₂; and in this step the fragment gives Me to the face", "what_changes": "the surface", "here": "bare Rh(111)"}], "method": {"slab": "The slab was cut from the bulk crystal, with 4 atomic layers. The lowest 2 are held at the bulk's places. The cell has r²SCAN+rVV10's own lattice constants. For this record DFT relaxed all but the 32 held atoms of the slab's 86 (Rh₆₄SiC₅H₁₅N), in a periodic cell of 10.71 by 10.71 Å at 120° (0.99 nm²) that is 22.5 Å high.", "dft": "Plane-wave PAW DFT in our DFT code, with a cutoff of 510 eV (around which the plane waves fade out), a 3×3 mesh of k-points centred on Γ, Gaussian smearing of 0.2 eV and a dipole correction. Structures were converged on r²SCAN+rVV10's own forces, to 0.03 eV/Å unless a doubt says otherwise, by our optimiser, in which a learned potential only chooses the next point. Each energy is then a single point with a search for lower electronic states, magnetic ones included. That search keeps the metal's magnetic order.", "search": "Paths were searched with the potential PET-MAD (PET-MAD-S 1.6, learned from r²SCAN without spin), with D3(BJ) added. From 9 choices of reacting atoms it relaxed 217 poses with the bonds half made, tried to climb from 29 of them to saddles, and drove the bonds from 20 other starts, and found 29 paths, repeats included. The choices were of these sorts: towards a Rh atom bonded to nine Rh; towards a Rh atom bonded to nine Rh and one Si. A second learned potential made 142 further searches for saddles. 6 of the lowest paths were then tried in DFT. The record gives one that runs downhill from the gas if there is one, and otherwise the lowest, preferring those without side reactions. Each saddle has a negative curvature in DFT, and was followed down on both sides. A lower path, or another reaction altogether, may exist.", "zero_point_terms": "They are harmonic, from the vibrations of 15 atoms at and around the reacting bonds, with all the others held. Each is for r²SCAN+rVV10's own states, and needn't suit a method whose value is between others."}, "known_errors": ["This sort of step hasn't been checked against measurements. Where 17 of our saddles' energies from the gas were set against experiments, mostly for small molecules on silicon and metals, r²SCAN+rVV10 was off by 0.38 eV on average (70% of their mean size), and too low in 16. On the same structures the error was 0.30 eV (55%) in rev-vdW-DF2, 0.28 eV (51%) in RPBE.", "In 97 random steps of this kind, searched with one potential, a second search with twice the tries found a path more than 0.1 eV lower, or one with no barrier, in 16, where barriers averaged 0.9 eV. Three slower ones hadn't ended, and neither search can find a mechanism that wasn't among its routes.", "On our structures, mostly of non-metals, VASP's single points repeated 133 of r²SCAN+rVV10's barriers to 0.008 eV on average (1% of their mean size), and 159 reaction energies to 0.012 eV (1%). A finer k-mesh moved such values by under 0.01 eV on average (under 1%), and by 0.17 eV at most.", "Energies are electronic ones, extrapolated to no smearing, with no zero-point, thermal or entropy terms and no spin–orbit coupling. They hold for this slab and coverage, and the slab's size wasn't varied for this case."], "doubts": ["Some of these results are doubtful; see the notes after them."], "reacting_bonds": {"site_and_mechanism": "towards a Rh atom bonded to nine Rh", "bonds_to_break": ["Si65–C74"], "pairs_that_the_search_drew_together": ["C74–Rh50"]}, "outcome": "One saddle was found on the path.", "values": [{"quantity": "barrier", "definition": "The energy of the saddle less that of the surface before the step. The path itself starts 0.03 eV above the latter, and no barrier between those two was calculated.", "eV": {"r²SCAN+rVV10": 0.08, "rev-vdW-DF2": 0.12, "RPBE": 0.35}, "agreement": "The slab's 2 methods with dispersion span 0.04 eV.", "zero_point_term_to_add_eV": {"r²SCAN+rVV10": -0.02}}, {"quantity": "reverse barrier", "definition": "The energy of the saddle less that of the path's end.", "eV": {"r²SCAN+rVV10": 0.24, "rev-vdW-DF2": 0.23, "RPBE": 0.13}, "agreement": "The slab's 2 methods with dispersion span 0.01 eV, or 4% of r²SCAN+rVV10's value.", "zero_point_term_to_add_eV": {"r²SCAN+rVV10": 0.01}}, {"quantity": "reaction energy", "definition": "The energy of the path's end less that of the surface before the step. It's negative where the step releases energy. The product is the minimum in which this path ends, and may not be the lowest.", "eV": {"r²SCAN+rVV10": -0.16, "rev-vdW-DF2": -0.11, "RPBE": 0.21}, "zero_point_term_to_add_eV": {"r²SCAN+rVV10": -0.03}}, {"quantity": "reaction energy to the lowest product found", "definition": "The same equation's energy, to the lowest product of a separate search over sites and conformers, which a learned potential proposed and DFT relaxed. No path to that product was calculated. This case's series take this value. Its route or site, before it relaxed: towards a Rh atom bonded to nine Rh. In it Si65 is bonded to C66, C70, Rh64, Rh49 and Rh52; C74 is bonded to H76, H75, H77 and Rh50.", "eV": {"r²SCAN+rVV10": -0.23, "rev-vdW-DF2": -0.21, "RPBE": 0.03}}], "rate_constants": {"about": "log₁₀ of rates in s⁻¹ over one saddle at one site, by harmonic transition-state theory. Each takes its method's energies, and r²SCAN+rVV10's quantum vibrations of the atoms that the zero-point terms cover, with those under 50 cm⁻¹ raised to that. The spread is that of the methods with dispersion. It isn't the whole error, since tunnelling, other paths, anharmonic motion and the other atoms' entropy are left out. None is given where a barrier is too low for the theory, or from a molecule that the method binds by under 3kT. They haven't been checked against measurements, and aren't rates of growth or etching.", "tables": [{"of": "From the surface before the step over the saddle.", "rates": [{"celsius": 100, "log10_per_second": {"r²SCAN+rVV10": 11.1, "rev-vdW-DF2": 10.6, "RPBE": 7.6}, "spread_in_decades": 0.5}, {"celsius": 200, "log10_per_second": {"r²SCAN+rVV10": 11.3, "rev-vdW-DF2": 10.9, "RPBE": 8.5}, "spread_in_decades": 0.4}, {"celsius": 300, "log10_per_second": {"r²SCAN+rVV10": 11.5, "rev-vdW-DF2": 11.1, "RPBE": 9.2}, "spread_in_decades": 0.4}, {"celsius": 400, "log10_per_second": {"r²SCAN+rVV10": 11.6, "rev-vdW-DF2": 11.3, "RPBE": 9.6}, "spread_in_decades": 0.3}]}, {"of": "Backwards from the path's end over the saddle.", "rates": [{"celsius": 100, "log10_per_second": {"r²SCAN+rVV10": 9.2, "rev-vdW-DF2": 9.3, "RPBE": 10.6}, "spread_in_decades": 0.1}, {"celsius": 200, "log10_per_second": {"r²SCAN+rVV10": 10.0, "rev-vdW-DF2": 10.1, "RPBE": 11.1}, "spread_in_decades": 0.1}, {"celsius": 300, "log10_per_second": {"r²SCAN+rVV10": 10.5, "rev-vdW-DF2": 10.5, "RPBE": 11.4}, "spread_in_decades": 0.0}, {"celsius": 400, "log10_per_second": {"r²SCAN+rVV10": 10.8, "rev-vdW-DF2": 10.9, "RPBE": 11.6}, "spread_in_decades": 0.1}]}]}, "notes": ["In rev-vdW-DF2 the atoms' moments differ much from r²SCAN+rVV10's in the surface before the step, the saddle and the path's end.", "In RPBE the atoms' moments differ much from r²SCAN+rVV10's in the surface before the step, the saddle and the path's end."], "states": {"about": "All of these are r²SCAN+rVV10's, unless a key names another method. An atom's number is its place in the cell, and a bonded neighbour is any atom within about 1.3 times the sum of the covalent radii, which at a saddle can be a mere contact. Energies count from the surface before the step, with any arriving gas far away. An imaginary wavenumber is from DFT's curvature along a direction that the optimiser's model gave, so its size is a lower limit. Atoms' moments are Hirshfeld's. A d band's centre is taken from 10 eV below the Fermi level to 5 eV above. The dipole is the whole cell's, and is positive where its positive end is on top.", "in_order": [{"state": "the surface before the step", "is": "a minimum", "energy_eV": 0.0, "lengths_Å": {"Si65–C74": 1.89, "C74–Rh50": 3.27}, "bonded_neighbours_Å": {"Rh50": "9 Rh at 2.64 to 2.71", "Si65": "C66 1.89, C74 1.89, C70 1.89, Rh49 2.34", "C74": "H77 1.09, H76 1.10, H75 1.10, Si65 1.89"}, "bader_charges_e": {"Rh50": -0.03, "Si65": 2.59, "C74": -0.72}, "moments_muB": {"cell": 1.54, "Rh50": -0.41, "Si65": 0.0, "C74": 0.0}, "work_function_eV": 4.18, "d_band_centres_from_the_fermi_level_eV": {"Rh50": -1.98}, "cell's_moment_by_method_muB": {"r²SCAN+rVV10": 1.5, "rev-vdW-DF2": 0.0, "RPBE": 0.0}, "dipole_e_Å": 0.57}, {"state": "the path's start", "is": "a minimum", "energy_eV": 0.03, "lengths_Å": {"Si65–C74": 1.93, "C74–Rh50": 2.48}, "other_bonds_since_the_reactants": "Rh50–Si65 and Rh50–H77 formed"}, {"state": "the saddle", "is": "a saddle", "energy_eV": 0.08, "lengths_Å": {"Si65–C74": 2.06, "C74–Rh50": 2.3}, "imaginary_wavenumber_per_cm": 121, "bonded_neighbours_Å": {"Rh50": "C74 2.30, Si65 2.43, 9 Rh at 2.69 to 2.80", "Si65": "C66 1.89, C70 1.89, C74 2.06, Rh49 2.36, Rh50 2.43", "C74": "H76 1.09, H75 1.10, H77 1.10, Si65 2.06, Rh50 2.30"}, "bader_charges_e": {"Rh50": -0.07, "Si65": 2.34, "C74": -0.62}, "moments_muB": {"cell": 1.69, "Rh50": -0.12, "Si65": 0.0, "C74": -0.01}, "work_function_eV": 3.94, "dipole_e_Å": 0.71, "other_bonds_since_the_reactants": "Rh50–Si65 formed"}, {"state": "the path's end", "is": "a minimum", "energy_eV": -0.16, "lengths_Å": {"Si65–C74": 2.9, "C74–Rh50": 2.12}, "bonded_neighbours_Å": {"Rh50": "C74 2.12, Si65 2.36, 9 Rh at 2.64 to 2.89", "Si65": "C70 1.89, C66 1.89, Rh49 2.27, Rh50 2.36, Rh61 2.97", "C74": "H75 1.09, H76 1.09, H77 1.16, Rh50 2.12, Rh51 2.35"}, "bader_charges_e": {"Rh50": -0.23, "Si65": 2.24, "C74": -0.23}, "moments_muB": {"cell": 2.02, "Rh50": -0.09, "Si65": 0.01, "C74": 0.0}, "work_function_eV": 3.9, "dipole_e_Å": 0.73, "other_bonds_since_the_reactants": "Rh50–Si65, Rh51–C74, Rh51–H77 and Rh61–Si65 formed"}]}, "structures": {"about": "Positions in Å of the reacting groups and the atoms that hold them, with the vacuum along +z. The slab is periodic in its plane, so two bonded atoms may be printed a cell apart. The minima and saddles are r²SCAN+rVV10's.", "the path's start": "Rh49 5.35 -3.09 12.55; Rh50 4.01 -0.76 12.63; Rh51 2.66 1.56 12.48; Rh61 2.64 -3.11 12.51; Si65 4.88 -2.39 14.73; C66 3.83 -3.67 15.64; C70 6.50 -2.24 15.69; C74 3.99 -0.72 15.11; H75 4.69 -0.11 15.67; H76 3.11 -0.96 15.71; H77 3.56 0.01 14.36", "the saddle": "Rh49 5.36 -3.11 12.53; Rh50 4.01 -0.75 12.71; Rh51 2.66 1.56 12.48; Rh61 2.64 -3.12 12.51; Si65 4.70 -2.14 14.57; C66 3.62 -3.30 15.60; C70 6.26 -1.86 15.61; C74 3.62 -0.42 14.95; H75 4.23 -0.33 15.86; H76 2.61 -0.71 15.21; H77 3.61 0.61 14.56", "the path's end": "Rh49 5.37 -3.12 12.53; Rh50 3.99 -0.71 12.78; Rh51 2.66 1.55 12.54; Rh61 2.65 -3.10 12.52; Si65 4.68 -2.19 14.49; C66 3.35 -2.96 15.59; C70 5.97 -1.56 15.72; C74 3.27 0.35 14.46; H75 4.10 0.57 15.13; H76 2.50 -0.23 14.99; H77 2.77 1.39 14.38"}, "notes_on_the_results": {"doubts": ["In r²SCAN+rVV10 this slab is slightly lower with weak magnetic moments, which are probably an artefact of the functional."]}, "run_times": ["search for the lowest product with the learned potential PET-MAD and D3(BJ), 2 runs (86 atoms): 493 to 645 s each on 16 vCPUs (AMD EPYC).", "first guesses at the step's saddles with the learned potential PET-MAD and D3(BJ), 2 runs (86 atoms): 473 to 478 s each on 16 vCPUs (AMD EPYC).", "relaxations with a learned potential, and not DFT, 2 runs (86 atoms): 23 to 74 s each on one shared H100.", "checks of the proposed structures with the learned potential PET-MAD and D3(BJ), 3 runs (86 atoms): 14 to 67 s each on 8 vCPUs (AMD EPYC, Intel Xeon).", "r²SCAN+rVV10 relaxation in our DFT code, with the learned potential PET-MAD choosing the steps, 11 runs (64 to 86 atoms): 109 to 2,521 s each on 16 vCPUs (AMD EPYC, Intel Xeon).", "r²SCAN+rVV10 single point in our DFT code, with a search for lower electronic states, 14 runs (64 to 86 atoms): 333 to 1,765 s each on 16 vCPUs (AMD EPYC, Intel Xeon, Intel Xeon Platinum 8488C).", "r²SCAN+rVV10 relaxation of a molecule in our DFT code, with the learned potential PET-MAD choosing the steps (22 atoms): 36 s on 8 vCPUs (AMD EPYC).", "r²SCAN+rVV10 single point of a molecule in our DFT code, with a search for lower electronic states (22 atoms): 35 s on 8 vCPUs (AMD EPYC).", "search for the step's paths with the learned potential PET-MAD and D3(BJ) (86 atoms): 3,084 s on 16 vCPUs (AMD EPYC).", "searches for saddles and their ends with a learned potential, and not DFT, 3 runs (86 atoms): 15 to 143 s each on one shared H100.", "turning groups about their bonds, with no energies: 2 s on 4 vCPUs (AMD EPYC).", "r²SCAN+rVV10 search for saddles and their ends in our DFT code, with the learned potential PET-MAD choosing the steps (86 atoms): 30,617 s on 16 vCPUs (Intel Xeon).", "rev-vdW-DF2 single point in our DFT code, with a search for lower electronic states, 2 runs (86 atoms): 216 to 267 s each on 16 vCPUs (AMD EPYC).", "RPBE single point in our DFT code, with a search for lower electronic states, 2 runs (86 atoms): 208 to 288 s each on 16 vCPUs (AMD EPYC).", "rev-vdW-DF2 single points on 2 structures in our DFT code, with a search for lower electronic states (86 atoms): 621 s on 16 vCPUs (AMD EPYC).", "RPBE single points on 2 structures in our DFT code, with a search for lower electronic states (86 atoms): 538 s on 16 vCPUs (Intel Xeon).", "r²SCAN+rVV10 force constants by finite differences in our DFT code, 3 runs (86 atoms): 9,786 to 13,124 s each on 16 vCPUs (Intel Xeon)."]}